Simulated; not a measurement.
{"formula": "Mn2(OH)2BrCl", "space_group": "P3m1", "property": "refractive index and optical absorption", "method": {"name": "r²SCAN+U+rVV10 by independent particles, moved to HSE06's gap, without excitons, local fields, phonons or spin–orbit coupling", "program": "dft", "known_error": "We have no test on magnets, and in our tests on 54 other crystals with direct gaps over 1.2 eV, it missed the refractive index measured below the gap by 3% on average."}, "notes": ["In a magnet one shift for all transitions is crude, and those within an ion's own shell, which colour many such crystals, are missing. Its magnetic order, with its orbitals, has less symmetry than the given structure, and so adds to any difference between polarisations. Domains, or warmth, would average that part out. Local fields would lower the index and the absorption most for light polarised perpendicular to its layers. In our tests on four layered semiconductors, that index less the one within the layers was 0.2 to 0.6 too high, so a large birefringence may be half the real one, and a small one many times too small or of the wrong sign.", "The onsets share the error of HSE06's gap. We have no test on such magnets, and in our tests on 44 magnetic insulators of 3d metals HSE06 missed the measured gap by 0.7 eV on average.", "The remaining notes are on the crystal's structure and ground state.", "In our tests on oxides of divalent Mn or Ni, the gap in r²SCAN with a U was mostly too narrow, by up to 1.8 eV.", "r²SCAN+U+rVV10 can choose the wrong magnetic order, or give one to a crystal that really has none."], "caution": "Some of these results are doubtful; see the notes after them.", "structure": {"cell": {"a": 3.545, "c": 10.298}, "sites": [["Mn", "1a", 0, 0, 0], ["Mn", "1b", "1/3", "2/3", 0.4846], ["O", "1c", "2/3", "1/3", 0.4132], ["O", "1c", "2/3", "1/3", 0.9286], ["H", "1c", "2/3", "1/3", 0.3191], ["H", "1c", "2/3", "1/3", 0.8343], ["Br", "1a", 0, 0, 0.663], ["Cl", "1b", "1/3", "2/3", 0.1616]], "relaxed_in": "r²SCAN+U+rVV10 (U = 1.7 eV on Mn)", "starting_structure": "a calculated one from the Open Quantum Materials Database"}, "values": {"refractive_index_at_long_wavelengths": 1.87, "electronic_permittivity": 3.49, "refractive_index_at_589_nm": 1.9, "refractive_index_at_589_nm_by_polarisation": {"across c": 1.9, "along c": 1.91}, "birefringence_at_long_wavelengths": 0.012, "birefringence_at_589_nm": 0.01, "abbe_number": 36, "onset_of_direct_absorption_at_1_per_μm_eV": 4.85, "onset_above_band_gap_eV": 0.91, "onset_of_direct_absorption_at_10_per_μm_eV": 5.6, "direct_absorption_at_589_nm_per_μm": 0, "efficiency_of_an_ideal_solar_cell_0.5_μm_thick_by_direct_absorption_percent": 0.0}, "ground_state": {"method": "r²SCAN+U+rVV10", "program": "dft", "energy_above_hull_meV_per_atom": 23, "magnetic_order": "antiferromagnetic"}, "notes_on_the_results": {"notes": ["Every transition is moved up by 0.78 eV, which makes the least direct gap 3.93 eV, as in HSE06. That is also its band gap.", "The transition across r²SCAN+U+rVV10's least direct gap is weak: its Kane energy 2|p|²/m is 0.32 eV, as a mean over polarisations (0.48 across c and 0.00 along c). That is summed over the 2 transitions within about 0.03 eV of the lowest. The first transition at that point whose mean Kane energy is 1 eV or more lies 1.78 eV higher.", "Direct absorption that is under 1 per μm, but can still matter in a thick piece, begins at the least direct gap of 3.93 eV.", "Some polarisation reaches 1 per μm at 4.64 eV, and at 5.11 eV all of them do, a spread of 0.47 eV. By axis, it is first reached at 4.68 eV across c and 5.11 eV along c.", "Up to 11 eV, the mean ε₂, smoothed by 0.1 eV, has a peak of 4.5 at 8.1 eV.", "The order of its spins splits polarisations that the given structure makes alike, so the spread of the onsets is unsure, and the birefringence may owe something to that order.", "The remaining notes are on the crystal's structure and ground state.", "In rougher runs, whose k-points may differ, another magnetic order lies only 1.9 meV per Mn above the one that is given, and has a gap in r²SCAN+U+rVV10 that is about 0.6 eV narrower."]}, "run_times": {"this_property": ["HSE06 single point with band energies (32 atoms, 12 k-points, bands at 6 k-points, spin-polarised): 69 s on 16 vCPUs (Intel Xeon).", "r²SCAN+U+rVV10 single point with independent-particle optics (32 atoms, 144 k-points, 252 bands, k·p interpolation between the k-points, spin-polarised): 8.1 min on 16 vCPUs (Intel Xeon).", "r²SCAN+U+rVV10 single point with independent-particle optics (32 atoms, 144 k-points, 1 k-point for the optics, 91 empty bands, spin-polarised): 1.8 min on 16 vCPUs (Intel Xeon).", "Together these used 2.9 vCPU-hours."]}}